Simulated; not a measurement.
{"formula": "Zn0.125Mg0.875GeP2", "space_group": "I-42d", "property": "random alloy", "of": {"alloy": "Zn1-xMgxGeP2", "x": 0.875}, "method": {"name": "r²SCAN on a special quasirandom cell of 128 atoms, at 0 K and without the entropy of mixing; the gap is HSE06's without spin–orbit coupling, self-consistent on one k-point, plus what a dense mesh adds in the end members, and with degenerate band edges averaged", "program": "The DFT code, and icet 4.0 for the arrangement", "known_error": "In our tests on 14 alloys of tetrahedral semiconductors, the gap (with spin–orbit coupling, where that was calculated) was on average 0.2 eV narrower than the measured one (mostly at low temperature); and six alloys' interaction parameters lay on average 0.03 eV from those fitted to phase diagrams, usually above."}, "notes": ["A point with no name holds a band edge of an end member, and in the alloy may lie on a valley's slope.", "In our tests two codes' mixing energies differed by up to 1.3 meV per atom, which here would be 0.05 eV in the interaction parameter.", "The cell holds only 4 Zn atoms, so it is a rough stand-in for a random alloy, above all for the bowing.", "The distances are means over each shared site's 4 nearest atoms.", "The formation energy is relative to hcp Mg, hcp Zn, diamond Ge and black P (measured enthalpies usually start from red P or else from white P, which lies higher).", "Coordinates of k are in the reciprocal axes of the conventional cell."], "values": {"band_gap_eV": 2.1, "band_gap_with_spin_orbit_eV": 2.1, "gap_type": "direct", "valence_top_at": "Γ", "conduction_bottom_at": "Γ", "gaps_to_the_conduction_edge_at_other_points_eV": {"near k = (0.14, 0, 1)": 2.16, "zone-boundary point k = (0.5, 0.5, 0)": 2.4}, "bowing_at_this_x_eV": -0.01, "end_members_gaps_in_this_structure_eV": {"ZnGeP2": 1.89, "MgGeP2": 2.11}, "mixing_energy_meV_per_atom": 4.9, "interaction_parameter_eV_per_shared_site": 0.178, "formation_energy_eV_per_atom": -0.383, "density_g_per_cm3": 3.13, "volume_Å3_per_atom": 21.78, "volume_above_vegards_law_percent": 0.0, "mean_nearest_neighbour_distances_Å": {"Zn–P": 2.41, "Mg–P": 2.53}}, "structure": {"cell": {"a": 5.718, "c": 10.661}, "sites": [[{"Zn": 0.125, "Mg": 0.875}, "4a", 0, 0, 0], ["Ge", "4b", 0, 0, 0.5], ["P", "8d", 0.2771, 0.25, 0.125]], "relaxed_in": "r²SCAN", "starting_structure": "one between the relaxed ZnGeP2 and MgGeP2, both begun in the structure of ZnGeP2, which is a measured one from the Crystallography Open Database"}, "ground_state": {"method": "r²SCAN", "program": "dft", "energy_above_hull_meV_per_atom": 8}, "notes_on_the_results": {"notes": ["The bowing is of the gap at Γ, which is 2.04 eV in ZnGeP2 and 2.11 in MgGeP2.", "Among measured and predicted phases the hull is of MgP4 (P2_1/c), Mg3P2 (Ia-3), Ge and ZnGeP2 (I-42d), and lies 3 meV per atom below the end members in this structure, from which the mixing energy is taken.", "The structure is the supercell's average, in ZnGeP2's symmetry, and the atoms lie up to 0.15 Å from its sites. A learned potential took the relaxation's first steps, and DFT finished it."]}, "run_times": {"this_property": ["r²SCAN single point, 2 runs (8 atoms): 4 s (75 k-points, spin-polarised) and 7 s (245 k-points) on 4 vCPUs.", "r²SCAN relaxation (8 atoms, 75 k-points, 4 steps): 6 s on 4 vCPUs (AMD EPYC 9R45).", "r²SCAN single point with band energies, 2 runs (8 atoms, 75 k-points): 4 s (bands at 16 k-points) and 11 s (bands at 62 k-points) on 4 vCPUs (AMD EPYC).", "The learned potential PET-MAD, first guess at the structure, which DFT may not use (8 atoms): 10 s on 4 vCPUs (AMD EPYC).", "r²SCAN single point, 5 runs (8 atoms): from 5 s to 12 s (both of those: 128 k-points) on 4 vCPUs (AMD EPYC), summing to 35 s.", "r²SCAN relaxation, 2 runs (8 atoms, 5 steps): 5 s (32 k-points) and 6 s (75 k-points) on 4 vCPUs (AMD EPYC).", "r²SCAN relaxation (128 atoms, 2×2×2 k-mesh, 5 steps): 2.3 min on 16 vCPUs (Intel Xeon).", "r²SCAN single point with band energies, 4 runs (8 atoms): from 3 s (16 k-points, bands at 3 k-points) to 5 s (75 k-points, bands at 38 k-points) on 4 vCPUs (AMD EPYC), summing to 15 s.", "r²SCAN single point with band energies (128 atoms, 1 k-point, bands at 6 k-points): 46 s on 16 vCPUs (AMD EPYC).", "The learned potential PET-MAD, relaxations of the shaken end members, with the choice of their supercell (128 atoms): 58 s on 4 vCPUs (AMD EPYC).", "HSE06 single point with band energies, 4 runs (8 atoms, bands at 3 k-points): from 8 s (75 k-points) to 25 s (5×5×5 k-mesh) on 16 vCPUs, summing to 59 s.", "icet and the learned potential PET-MAD, search for a special quasirandom structure, and its relaxation to start DFT from (128 atoms): 53 s on 4 vCPUs (Intel Xeon).", "r²SCAN+SOC single point with band energies, 2 runs (8 atoms, 16 k-points, bands at 3 k-points): 5 s each on 4 vCPUs (AMD EPYC).", "HSE06 single point with unfolded bands (128 atoms, 1 k-point, bands at 3 k-points): 54 min on 32 vCPUs (Intel Xeon).", "Together these used 30 vCPU-hours.", "Its runs, timed or not, include those on its pure end members."]}}